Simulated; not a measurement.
{"formula": "Hf3In", "space_group": "Pm-3m", "property": "electric field gradients and quadrupole couplings", "method": {"name": "r²SCAN", "program": "dft", "known_error": "In our tests on 74 crystals, 83 quadrupole couplings of various elements lay typically 10% from the measured ones, and within 25% four times in five, though small ones can be far off."}, "notes": ["The gradients are for atoms at rest. Vzz is the tensor's principal value of largest size. A coupling is the size of eQVzz/h, for the isotope's tabulated quadrupole moment Q (Stone, IAEA, INDC(NDS)-0833, 2021).", "Spin–orbit coupling is left out, which can move the gradients at and beside Hf and In. In our tests it moved some heavy elements' by next to nothing, and Bi's in Bi₂Se₃ by over half."], "values": {"sites": {"Hf": {"Vzz_1e21_V_per_m2": -14.9, "asymmetry": 0.0, "Vzz_axis": "along ⟨100⟩", "isotope": "177Hf", "quadrupole_coupling_size_MHz": 1215, "highest_NQR_line_MHz": 260}, "In": {"Vzz_1e21_V_per_m2": 0.0}}}, "structure": {"cell": {"a": 4.413}, "sites": [["Hf", "3c", 0, 0.5, 0.5], ["In", "1a", 0, 0, 0]], "relaxed_in": "r²SCAN", "starting_structure": "a calculated one from the Alexandria database"}, "ground_state": {"method": "r²SCAN", "program": "dft", "energy_above_hull_meV_per_atom": 0, "magnetic_order": "none"}, "notes_on_the_results": {"notes": ["Among the atoms of Hf, Vzz lies along 3 different directions."]}, "run_times": {"this_property": ["r²SCAN single point with electric field gradients, 2 runs (4 atoms): 18 s (4,394 k-points) and 34 s (11,664 k-points) on 4 vCPUs (AMD EPYC)."]}}